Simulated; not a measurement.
{"formula": "C12H10Dy2O16", "space_group": "P-1", "property": "point defect", "of": {"defect": "O vacancy", "site": ["O", "2i", 0.0226, 0.8227, 0.5106]}, "method": {"name": "DD-RSH-CAM supercell at one k-point, with the atoms held where r²SCAN+rVV10 left them after a search in PBEsol, and corrected for its size", "program": "VASP 6.6.1, with our DFT code for the band gap and the permittivities, and pydefect 0.10.1 for the correction", "known_error": "Seven anion vacancies' levels were 0.2 eV from measured ones on average."}, "notes": ["Only the nearest neighbours are listed, so longer bonds may be left out.", "In our tests on nine oxides of Zn, Cd or main-group metals, DD-RSH-CAM's gap was always wider than the measured one, by 0.7 eV on average. So this gap may be too wide, and levels may lie nearer one edge or both than is given.", "The remaining notes are on the crystal's structure and ground state.", "Dy is calculated as trivalent, with its 4f electrons held in the core, so their moment and levels are left out. Its PAW file is pslibrary's, regenerated with an added f projector that was set by agreement with VASP.", "The gap in r²SCAN+rVV10 is usually too narrow, but the 4f levels that are left out, above all Pr's and Tb's, can really lie inside a wide gap, and make the real one narrower still."], "caution": "Some of these results are doubtful; see the notes after them.", "structure": {"cell": {"a": 6.016, "b": 8.541, "c": 8.862, "alpha": 110.51, "beta": 111.39, "gamma": 90.85}, "sites": [["Dy", "2i", 0.1937, 0.1473, 0.314], ["H", "2i", 0.0155, 0.1622, 0.6003], ["H", "2i", 0.1723, 0.7747, 0.5361], ["H", "2i", 0.2856, 0.8645, 0.9704], ["H", "2i", 0.2493, 0.5187, 0.171], ["H", "2i", 0.3121, 0.7765, 0.7881], ["C", "2i", 0.1808, 0.2061, 0.9361], ["C", "2i", 0.3519, 0.3555, 0.97], ["C", "2i", 0.3624, 0.5109, 0.0979], ["C", "2i", 0.3874, 0.5356, 0.51], ["C", "2i", 0.4919, 0.3439, 0.8714], ["C", "2i", 0.493, 0.8212, 0.2594], ["O", "2i", 0.0226, 0.8227, 0.5106], ["O", "2i", 0.041, 0.1212, 0.7787], ["O", "2i", 0.1802, 0.173, 0.0627], ["O", "2i", 0.1996, 0.8183, 0.8425], ["O", "2i", 0.1909, 0.4385, 0.4275], ["O", "2i", 0.4159, 0.9357, 0.2031], ["O", "2i", 0.4566, 0.1685, 0.5872], ["O", "2i", 0.4245, 0.6904, 0.609]], "relaxed_in": "r²SCAN+rVV10", "starting_structure": "a measured one from the Crystallography Open Database"}, "values": {"host_band_gap_eV": 6.58, "stable_charges": [2, 0], "transition_levels": [{"charges": "+2/0", "above_valence_band_eV": 3.38, "below_conduction_band_eV": 3.2}]}, "ground_state": {"method": "r²SCAN+rVV10", "program": "our DFT code", "energy_above_hull_meV_per_atom": 85, "magnetic_order_without_4f_moments": "none"}, "notes_on_the_results": {"notes": ["Charges from +2 to −2 were calculated, in a supercell of 120 atoms whose images lie 9.9 Å apart. There, at one mean-value k-point, away from Γ, VASP relaxed 17 defect structures with PBEsol, and then, with r²SCAN+rVV10, the best at each charge that the defect held. A relaxation stops, often at its first step in the second functional, once it is predicted to gain under 4 meV more in the first or 8 meV in the second, and that gain is counted. One that runs out of steps may have up to 50 meV left. The size correction (after Kumagai and Oba) uses a static permittivity of 4.2 to 6.7 by axis. Of three sites it is on the one that is lowest at a charge of 0, by 1.42 and 1.48 eV in PBEsol. Its other charges were started only there, and on another site its levels may differ. Of the eight sites that O has, only three were calculated.", "VASP then ran DD-RSH-CAM on three of the defect's structures and on the perfect cell, with the atoms held. Those are the states that were stable in r²SCAN or might become so, and the hybrid hasn't tested any other charge. The valence-band top is the perfect cell's highest level, moved by r²SCAN's step from its k-point to the true top, and the gap of 6.6 eV is DD-RSH-CAM's by our DFT code. The 4f electrons of Dy are held in the core, so any band edge, level or trapping that they would bring is left out. DD-RSH-CAM's share of exact exchange falls from 100% at short range to 34% at long range, which is the inverse of the crystal's electronic permittivity, and is half way between at 0.4 Å.", "As the Fermi level rises through the gap, the defect's charge goes from +2 to 0. (+2/0) lies 3.38 eV above the valence-band top and 3.20 eV below the conduction-band bottom. It takes more than one electron at once (negative U), and there the charge +1 lies 0.95 eV higher. No negative state was found to be stable in the gap.", "Counting from the valence-band top, the study from r²SCAN+rVV10's energies, in HSE06's gap of 4.7 eV, has (+2/0) at 2.04 eV. That puts (+2/0) 2.67 eV below HSE06's conduction-band bottom.", "At a charge of 0, its 2 nearest H (at first 0.98 Å away) move about 0.55 Å inwards, and two H have formed a bond of 0.74 Å. At a charge of +2, one H atom nearby moves 1.4 Å away from the site, and then has 1 O at 1.00 Å, while 2 other H atoms move 0.7 Å, and 4 atoms have between them formed 2 H–O bonds of 1.00 Å.", "At a charge of +2, DD-RSH-CAM leaves a force of 1.8 eV/Å, net of any in the perfect cell, on an atom, so that state might gain up to some tenths of an eV by relaxing."]}, "run_times": {"this_property": ["Our DFT code, r²SCAN DFPT permittivity and Born charges with their ground state (40 atoms, 36 k-points): 5.6 min on 16 vCPUs (Intel Xeon).", "Our DFT code, RPA@r²SCAN dielectric matrix at one q-point with its ground state (40 atoms, 2 k-points, 1,634 empty bands, 150 eV screening cutoff): 35 s on 16 vCPUs (AMD EPYC).", "Our DFT code, DD-RSH-CAM single point (40 atoms, 18 k-points): 2.9 min on 16 vCPUs (Intel Xeon).", "Our DFT code, DD-RSH-CAM's screened stand-in single point with band energies (40 atoms, 18 k-points, bands at 3 k-points): 3.9 min on 16 vCPUs (Intel Xeon).", "Our DFT code, r²SCAN single point, 2 runs (40 atoms): 8 s (36 k-points) and 19 s (120 k-points) on 16 vCPUs (AMD EPYC).", "Our DFT code, r²SCAN single point with band energies, 3 runs (40 atoms): from 11 s (36 k-points, bands at 37 k-points) to 18 s (36 k-points, bands at 113 k-points) on 16 vCPUs, summing to 43 s.", "Our DFT code, HSE06 single point with band energies (40 atoms, 18 k-points, bands at 3 k-points): 2.6 min on 16 vCPUs (AMD EPYC).", "Our DFT code, r²SCAN DFPT Γ-point phonons, permittivity and Born charges with their ground state (40 atoms, 36 k-points): 35 min on 16 vCPUs (AMD EPYC).", "pydefect, finite-size charge corrections, 15 runs: 2 to 4 s each on 4 vCPUs, summing to 40 s.", "Its runs, timed or not, include those on the perfect crystal, and the semilocal search for the defect's structures."]}}